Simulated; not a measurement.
{"formula": "Al2TeO6", "space_group": "P321", "property": "refractive index and optical absorption", "method": {"name": "r²SCAN by independent particles, moved to HSE06's gap, without excitons, local fields, phonons or spin–orbit coupling", "program": "dft", "known_error": "In our tests on 54 crystals with direct gaps over 1.2 eV, it missed the refractive index measured below the gap by 3% on average, while Abbe numbers were about a quarter too high, and absorption near the edge was often only half the measured."}, "notes": ["If p, d or f levels of Te form a band edge, spin–orbit coupling mixes them, which can shrink the spread between polarisations.", "The remaining notes are on the crystal's structure and ground state.", "The gap in r²SCAN is typically 20 to 30% too narrow, by our tests."], "values": {"refractive_index_at_long_wavelengths": 1.84, "electronic_permittivity": 3.39, "refractive_index_at_589_nm": 1.86, "refractive_index_at_589_nm_by_polarisation": {"across c": 1.88, "along c": 1.82}, "birefringence_at_long_wavelengths": 0.064, "birefringence_at_589_nm": 0.066, "abbe_number": 56, "onset_of_direct_absorption_at_1_per_μm_eV": 5.14, "onset_above_band_gap_eV": 0.07, "onset_of_direct_absorption_at_10_per_μm_eV": 5.82, "direct_absorption_at_589_nm_per_μm": 0, "efficiency_of_an_ideal_solar_cell_0.5_μm_thick_by_direct_absorption_percent": 0.0}, "structure": {"cell": {"a": 8.297, "c": 4.35}, "sites": [["Al", "3e", 0.3576, 0, 0], ["Al", "3f", 0.6928, 0, 0.5], ["Te", "1a", 0, 0, 0], ["Te", "2d", "1/3", "2/3", 0.4903], ["O", "6g", 0.1028, 0.2245, 0.2329], ["O", "6g", 0.1092, 0.5703, 0.2541], ["O", "6g", 0.2174, 0.4418, 0.7274]], "relaxed_in": "r²SCAN", "starting_structure": "a guess, made by putting other elements into another crystal's structure, and relaxing or resizing it with learned potentials"}, "ground_state": {"method": "r²SCAN", "program": "dft", "energy_above_hull_meV_per_atom": 66, "magnetic_order": "none"}, "notes_on_the_results": {"notes": ["Every transition is moved up by 1.14 eV, which makes the least direct gap 5.07 eV, as in HSE06. That is also its band gap.", "The transition across r²SCAN's least direct gap, at Γ, is allowed: its Kane energy 2|p|²/m is 1.57 eV, as a mean over polarisations (0.00 across c and 4.7 along c).", "Some polarisation reaches 1 per μm at 5.08 eV, and at 5.34 eV all of them do, a spread of 0.26 eV. By axis, it is first reached at 5.34 eV across c and 5.08 eV along c.", "Up to 12 eV, the mean ε₂, smoothed by 0.1 eV, has a peak of 1.6 at 6.4 eV.", "The onsets share the error of HSE06's gap. In our tests on crystals other than halides to which it gave 4 to 6 eV, HSE06 missed 14 measured band gaps by 0.4 eV on average, nearly always too narrow, and 28 edges of absorption by as much, either way.", "The remaining notes are on the crystal's structure and ground state.", "The crystal lies 66 meV per atom above another structure of this formula, one built by analogy with a form of Ga₂TeO₆, in space group P4_2/mnm."]}, "run_times": {"this_property": ["HSE06 single point with band energies (27 atoms, 36 k-points, bands at 2 k-points): 37 s on 16 vCPUs (AMD EPYC).", "r²SCAN single point with independent-particle optics (27 atoms, 84 k-points, 152 bands, k·p interpolation between the k-points): 79 s on 4 vCPUs (AMD EPYC).", "r²SCAN single point with independent-particle optics (27 atoms, 84 k-points, 1 k-point for the optics, 41 empty bands): 30 s on 4 vCPUs (AMD EPYC).", "Together these used 17 vCPU-minutes."]}}